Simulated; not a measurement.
{"formula": "Tl2SeCl6", "space_group": "Fm-3m", "property": "refractive index and optical absorption", "method": {"name": "r²SCAN+rVV10 by independent particles, moved to HSE06's gap, without excitons, local fields, phonons or spin–orbit coupling", "program": "dft", "known_error": "In our tests on 54 crystals with direct gaps over 1.2 eV, it missed the refractive index measured below the gap by 3% on average, while Abbe numbers were about a quarter too high, and absorption near the edge was often only half the measured."}, "notes": ["The onsets share the error of HSE06's gap. In our tests on 150 semiconductors to which it gave 1 to 4 eV, HSE06 missed the measured gap by 0.3 eV on average, and was up to about 1 eV too narrow in ionic ones.", "In our tests on five halides of Tl or Pb, HSE06's gap with the coupling was 0.4 to 1.0 eV narrower than the measured one.", "The remaining notes are on the crystal's structure and ground state.", "Without spin–orbit coupling, the gap in r²SCAN+rVV10 of a halide of Tl or Pb is typically about 10% too narrow."], "values": {"refractive_index_at_long_wavelengths": 2.32, "electronic_permittivity": 5.38, "refractive_index_at_589_nm": 2.47, "abbe_number": 10, "onset_of_direct_absorption_at_1_per_μm_eV": 3.28, "onset_above_band_gap_eV": 0.23, "onset_of_direct_absorption_at_10_per_μm_eV": 3.36, "direct_absorption_at_589_nm_per_μm": 0, "efficiency_of_an_ideal_solar_cell_0.5_μm_thick_by_direct_absorption_percent": 2.2}, "structure": {"cell": {"a": 9.779}, "sites": [["Tl", "8c", 0.25, 0.25, 0.25], ["Se", "4a", 0, 0, 0], ["Cl", "24e", 0.2462, 0, 0]], "relaxed_in": "r²SCAN+rVV10", "starting_structure": "a calculated one, made by putting other elements into a structure from the Materials Project or the Crystallography Open Database and relaxing it with the learned potential PET-OMat"}, "ground_state": {"method": "r²SCAN+rVV10", "program": "dft", "energy_above_hull_meV_per_atom": 0, "magnetic_order": "none"}, "notes_on_the_results": {"notes": ["Every transition is moved up by 0.58 eV, which makes the least direct gap 3.28 eV, as in HSE06. The band gap in HSE06 is 3.05 eV, and without phonons nothing is absorbed between the two.", "The transition across r²SCAN+rVV10's least direct gap, at L, is allowed: its Kane energy 2|p|²/m is 1.25 eV, as a mean over polarisations.", "Up to 10 eV, the mean ε₂, smoothed by 0.1 eV, has peaks of 10 at 4.2 eV, 7.4 at 5.3 eV and 8.0 at 6.6 eV.", "Sunlight (AM1.5G) offers 1.6 mA/cm² above the band gap of 3.05 eV, of which a film 500 nm thick on a mirror, with no reflection at its front, absorbs 0.9 by direct transitions. With only the radiative loss of a perfect absorber with that gap, a film's efficiency would be 2.2%.", "The remaining notes are on the crystal's structure and ground state.", "The crystal's relaxation began in space group I4/m with 9 atoms in the primitive cell, and ended within 0.03 Å of the higher symmetry of space group Fm-3m."]}, "run_times": {"this_property": ["HSE06 single point with band energies (9 atoms, 4×4×4 k-mesh, bands at 2 k-points): 16 s on 16 vCPUs (Intel Xeon).", "r²SCAN+rVV10 single point with independent-particle optics (9 atoms, 4×4×4 k-mesh, 85 bands, k·p interpolation between the k-points): 39 s on 4 vCPUs (Intel Xeon).", "r²SCAN+rVV10 single point with independent-particle optics (9 atoms, 4×4×4 k-mesh, 1 k-point for the optics, 19 empty bands): 20 s on 4 vCPUs (Intel Xeon).", "Together these used 8.2 vCPU-minutes."]}}